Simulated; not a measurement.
{"formula": "Rb2BiPuO6", "space_group": "Fm-3m", "property": "refractive index and optical absorption", "method": {"name": "r²SCAN by independent particles, moved to HSE06's gap, without excitons, local fields, phonons or spin–orbit coupling", "program": "dft", "known_error": "We have no test on magnets, and in our tests on 54 other crystals with direct gaps over 1.2 eV, it missed the refractive index measured below the gap by 3% on average."}, "notes": ["Spin–orbit coupling, which is left out, splits a partly filled f shell, and may change the gap and this spectrum markedly.", "The onsets share the error of HSE06's gap. We have no test on such magnets, and in our tests on four magnetic dioxides of actinides HSE06 missed the measured gap by 0.3 eV on average.", "The remaining notes are on the crystal's structure and ground state.", "A partly filled 5f shell has several states in r²SCAN, and a calculation can end in one that is up to 0.1 eV per atom above the lowest, with another gap and another ranking of the magnetic orders.", "r²SCAN puts the filled 5f levels of plutonium too high and the empty ones too low, so the real gap may be much wider than r²SCAN's, as it was by 1.5 to 2 eV in our tests of three dioxides.", "The ground state's two gaps alone don't show whether spin–orbit coupling has inverted the bands.", "With spin–orbit coupling a gap in r²SCAN is usually too narrow, unless the bands are inverted, so it needn't be nearer the real one than the gap without.", "r²SCAN can choose the wrong magnetic order, or give one to a crystal that really has none."], "caution": "Some of these results are doubtful; see the notes after them.", "values": {"refractive_index_at_long_wavelengths": 2.58, "electronic_permittivity": 6.65, "refractive_index_at_589_nm": 2.99, "abbe_number": null, "onset_of_direct_absorption_at_1_per_μm_eV": 2.34, "onset_above_band_gap_eV": 0.26, "onset_of_direct_absorption_at_10_per_μm_eV": 2.8, "direct_absorption_at_589_nm_per_μm": 0, "efficiency_of_an_ideal_solar_cell_0.5_μm_thick_by_direct_absorption_percent": 13.6}, "structure": {"cell": {"a": 8.684}, "sites": [["Rb", "8c", 0.25, 0.25, 0.25], ["Bi", "4a", 0, 0, 0], ["Pu", "4b", 0.5, 0.5, 0.5], ["O", "24e", 0.2678, 0, 0]], "relaxed_in": "r²SCAN", "starting_structure": "a calculated one from the Alexandria database"}, "ground_state": {"method": "r²SCAN", "program": "dft", "energy_above_hull_meV_per_atom": 0, "magnetic_order": "antiferromagnetic"}, "notes_on_the_results": {"notes": ["Every transition is moved up by 0.76 eV, which makes the least direct gap 2.27 eV, as in HSE06. The band gap in HSE06 is 2.08 eV, and without phonons nothing is absorbed between the two.", "The transition across r²SCAN's least direct gap is forbidden or nearly so: its Kane energy 2|p|²/m is under 0.01 eV. The first transition at that point whose mean Kane energy is 1 eV or more lies 0.80 eV higher.", "Up to 9 eV, the mean ε₂, smoothed by 0.1 eV, has peaks of 17 at 3.2 eV, 5.2 at 4.2 eV, 7.5 at 5.4 eV and 3.3 at 7.2 eV.", "The mean index rises by 0.4986 from 656 to 486 nm, for an Abbe number of 4.0, which doesn't count, since the crystal absorbs at or near those wavelengths.", "Sunlight (AM1.5G) offers 12.8 mA/cm² above the band gap of 2.08 eV, of which a film 500 nm thick on a mirror, with no reflection at its front, absorbs 8.4 by direct transitions. With only the radiative loss of a perfect absorber with that gap, a film's efficiency would be 13.6%.", "In a magnet one shift for all transitions is crude, and those within an ion's own shell, which colour many such crystals, are missing. Its magnetic order, with its orbitals, has less symmetry than the given structure, and so adds to any difference between polarisations. Domains, or warmth, would average that part out. With Bi and Pu, spin–orbit coupling could lower the edge by anything from almost nothing to about 1.2 eV, and no value from this spectrum is corrected for that. If p, d or f levels of Bi and Pu form a band edge, spin–orbit coupling mixes them, which can brighten a weak or forbidden transition, though not one that parity forbids. r²SCAN misplaces the f levels of Pu, so the transitions from or to them are unreliable.", "The order of its spins splits polarisations that the given structure makes alike, so the spread of the onsets is unsure, and the birefringence may owe something to that order.", "The remaining notes are on the crystal's structure and ground state.", "The ground state's moments on plutonium are the spins alone, without the orbital moments that spin–orbit coupling brings. The real moments on plutonium, and their order, may be quite different, or they may vanish."]}, "run_times": {"this_property": ["HSE06 single point with band energies (20 atoms, 25 k-points, bands at 3 k-points, spin-polarised): 2.4 min on 16 vCPUs (AMD EPYC).", "PBEsol+U single point, 2 runs (20 atoms, 16 k-points, spin-polarised): 11 to 13 s each on 4 vCPUs (AMD EPYC).", "PBEsol+U search for the lowest filling of the orbitals (20 atoms, 16 k-points, spin-polarised, light settings): 9 s on 4 vCPUs (AMD EPYC).", "HSE06 single point (20 atoms, 25 k-points, spin-polarised): 1.7 min on 16 vCPUs (AMD EPYC).", "r²SCAN single point with independent-particle optics, 2 runs (20 atoms, 108 k-points, spin-polarised): 23 s (1 k-point for the optics, 55 empty bands) and 11 min (91 empty bands, k·p interpolation between the k-points) on 16 vCPUs (AMD EPYC).", "Together these used 4.1 vCPU-hours."]}}